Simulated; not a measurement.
{"formula": "ScInS3", "space_group": "Cmc2_1", "property": "point defect", "of": {"defect": "S on In's site"}, "method": {"name": "r²SCAN+rVV10 supercell at one k-point, searched from several starting structures in PBEsol, corrected for its size, and set against HSE06's band edges", "program": "VASP 6.6.1, with our DFT code for the band edges and the permittivity, and pydefect 0.10.1 for the correction", "known_error": "This sort of defect wasn't checked systematically, but donors' levels deeper than 0.1 eV were 0.4 eV from measured ones on average, and anion vacancies' 0.6 eV, and localised holes were up to 0.8 eV too deep; formation energies were 0.5 eV off for Schottky and Frenkel pairs, nearly all in halides, and a like calculation of neutral oxygen vacancies was 0.8 eV off."}, "notes": ["Charges from +3 to −1 were calculated, in a supercell of 50 atoms whose images lie 10.0 Å apart. There, at one mean-value k-point, away from Γ, VASP relaxed 19 defect structures with PBEsol, and then, with r²SCAN+rVV10, the best at each charge that the defect held. A relaxation stops, often at its first step in the second functional, once it is predicted to gain under 4 meV more in the first or 8 meV in the second, and that gain is counted. One that runs out of steps may have up to 50 meV left. The size correction (after Kumagai and Oba) uses a static permittivity of 7.9 to 15.0 by axis.", "The remaining notes are on the crystal's structure and ground state.", "The gap in r²SCAN+rVV10 is typically 20 to 30% too narrow, by our tests."], "caution": "Some of these results are doubtful; see the notes after them.", "structure": {"cell": {"a": 3.87, "b": 19.009, "c": 6.332}, "sites": [["Sc", "4a", 0, 0.1698, 0], ["In", "4a", 0, 0.3897, 0.0615], ["S", "4a", 0, 0.0602, 0.7466], ["S", "4a", 0, 0.2738, 0.2669], ["S", "4a", 0, 0.3924, 0.682]], "relaxed_in": "r²SCAN+rVV10", "starting_structure": "a calculated one from the Alexandria database"}, "values": {"host_band_gap_eV": 2.67, "stable_charges": [1, 0, -1], "transition_levels": [{"charges": "+1/0", "above_valence_band_eV": null, "below_conduction_band_eV": null}, {"charges": "0/-1", "above_valence_band_eV": 1.13, "below_conduction_band_eV": 1.54, "kind": "hole localised at the defect"}], "formation_energy_with_fermi_level_at_valence_band_top_eV": {"+3": 1.26, "+1": 0.53, "0": 1.42, "-1": 2.55}, "formation_energy_with_fermi_level_in_mid_gap_eV": 1.22, "growth_for_these_energies": {"favours_the_defect": "most", "chemical_potentials_from_elements_at_0_K_eV": {"S": 0.0, "In": -1.93}, "in_equilibrium_with": ["the phases into which the crystal would decompose, in its place", "elemental S", "solid In₂S₃ from the Materials Project"]}, "opposite_growth": {"chemical_potentials_from_elements_at_0_K_eV": {"S": -1.04, "In": -0.38}, "in_equilibrium_with": ["the phases into which the crystal would decompose, in its place", "solid In₂S₃ from the Materials Project", "solid InS from the Materials Project"], "adds_to_formation_energy_eV": 2.59}, "unpaired_electrons": {"+1": 0, "0": 1, "-1": 0}, "capture_of_a_carrier": {"charge_before": 0, "captures": "electron", "zero_phonon_line_eV": 1.54, "relaxation_energy_eV": 0.69, "mean_phonon_energy_meV": 26, "huang_rhys_factor": 26.3, "classical_barrier_to_nonradiative_capture_eV": 0.27, "emission_peak_if_radiative_eV": 0.86, "emission_width_at_300_K_eV": 0.46}}, "ground_state": {"method": "r²SCAN+rVV10", "program": "our DFT code", "energy_above_hull_meV_per_atom": 52, "magnetic_order": "none"}, "notes_on_the_results": {"notes": ["Aligned by the mean electrostatic potential, HSE06's valence-band top lies 0.35 eV below r²SCAN+rVV10's, and its conduction-band bottom 0.33 eV above r²SCAN+rVV10's, whose gap is 2.00 eV with the supercell's settings. Unless it is said below, a deep level stays put while those edges move, so its depth changes by that edge's shift.", "The level (+1/0) isn't settled, since if the localised hole comes out too deep, it comes out too near the valence band. The crossing (+1/−1) doesn't depend on that, and lies 1.01 eV above the valence-band top. At the level (0/−1) the hole is localised on a pair of S that were 3.39 Å apart. Its energy is taken from the orbital that it empties, in the distorted cell with that orbital filled, since r²SCAN would spread it out, and moves with the valence-band top from r²SCAN to HSE06.", "At a charge of +1, it has 3 S at 2.04 to 2.11 Å, where In had 4 S at 2.40 to 2.56 Å (of which 1 S is now 3.04 Å away), and lies 0.6 Å off the site, and 3 S atoms have moved 0.6 to 0.7 Å off their sites. At a charge of −1, it has 2 S at 2.05 to 2.09 Å, where In had 4 S at 2.40 to 2.56 Å (of which 2 S are now 3.24 to 3.39 Å away), and lies 1.3 Å off the site, and 2 S atoms have moved 0.6 to 0.8 Å off their sites. At a charge of 0 the defect has the localised hole. It is shared by two S, which close from 3.39 to 2.90 Å and hold 35% and 32% of its orbital.", "At a charge of +3 it or the atoms near it can rearrange, but the best such structure that was found misses being stable by 0.74 eV where it comes nearest: it has 4 S at 1.97 to 2.14 Å, where In had 4 S at 2.40 to 2.56 Å.", "These energies put the crystal 52 meV per atom above its competing phases of other formulas, so it is taken as level with them, which narrows the chemical potentials' range or fixes them.", "At a charge of 0 the defect can capture an electron from the conduction-band bottom, which frees 1.54 eV. The atoms then move, by 5.3 amu^½ Å in mass-weighted distance, and give 0.69 eV to phonons, so the emission peaks at 0.86 eV. Of that relaxation, 0.16 eV is the correction for the cell's size, mostly for the ions' polarisation beyond it. The motion and its forces are only those within the cell. By the forces that set off that motion, the phonons' mean energy is 26 meV, and so the Huang–Rhys factor is 26. That makes the band 0.31 eV wide at half its height in the cold, and 0.46 eV at 300 K. The two states' parabolas cross 0.27 eV up, which is the classical barrier to capture without light. Any error in HSE06's gap passes into these energies. Stiff modes rule the phonons' mean energy, so the Huang–Rhys factor is a lower bound. In our tests in GaN, this method's emission peaks were 0.15 to 0.9 eV too low.", "These numbers aren't settled, and are only for information. Counted from the valence-band top, the runs put the level (+1/0) at 0.90 eV.", "With the Fermi level less than 0.12 eV below the conduction-band bottom its energy is below zero, so it would form until it had pushed the Fermi level back. No growth is in equilibrium with so unstable a crystal. Its own atoms' chemical potentials are on average 0.05 eV higher than those that are used, and one element's may be many times that, which would shift the formation energies, but not the levels.", "The charge 0 is stable by only 0.12 eV, which is within this method's error, so it may not be stable at all. Only the nearest neighbours are listed, so longer bonds may be left out. HSE06 often makes so wide a gap too narrow, by a few tenths of an eV or, in the widest, by over 2 eV, so levels may lie further from one edge or both than is given, and one just inside the true gap may be missed. The edges' error also passes into the formation energies of charged states, and of those with a shallow or localised carrier."]}, "run_times": {"this_property": ["Our DFT code, r²SCAN single point, 2 runs (10 atoms): 6 s (36 k-points) and 12 s (200 k-points) on 4 vCPUs (AMD EPYC).", "Our DFT code, r²SCAN single point with band energies, 2 runs (10 atoms, 36 k-points): 6 s (bands at 14 k-points) and 23 s (bands at 62 k-points) on 4 vCPUs (AMD EPYC).", "Our DFT code, HSE06 single point with band energies (10 atoms, 36 k-points, bands at 1 k-point): 43 s on 16 vCPUs (AMD EPYC).", "Our DFT code, r²SCAN single point with band energies (10 atoms, 135 k-points, bands at 4 k-points): 14 s on 4 vCPUs (AMD EPYC).", "Our DFT code, r²SCAN DFPT Γ-point phonons, permittivity and Born charges with their ground state (10 atoms, 60 k-points, further k-points of its own for the field's response): 54 s on 16 vCPUs (AMD EPYC).", "pydefect, finite-size charge corrections, 25 runs: 2 to 4 s each on 4 vCPUs (AMD EPYC), summing to 62 s.", "Its runs, timed or not, include those on the perfect crystal, and any on an element, but not those behind its hull of competing phases."]}}